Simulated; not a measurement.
{"formula": "CaAg2Au4Ga", "space_group": "R-3m", "property": "electric field gradients and quadrupole couplings", "method": {"name": "r²SCAN", "program": "dft", "known_error": "These runs use's own PAW data, which differ from the ground state's."}, "notes": ["The gradients are for atoms at rest. Vzz is the tensor's principal value of largest size. A coupling is the size of eQVzz/h, for the isotope's tabulated quadrupole moment Q (Stone, IAEA, INDC(NDS)-0833, 2021). A site's number counts its element's sites in the structure's order.", "Spin–orbit coupling is left out, which can move the gradients at and beside Au. In our tests it moved some heavy elements' by next to nothing, and Bi's in Bi₂Se₃ by over half."], "caution": "Some of these results are doubtful; see the notes after them.", "structure": {"cell": {"a": 4.749, "c": 22.813}, "sites": [["Ca", "3a", 0, 0, 0], ["Ag", "6c", 0, 0, 0.259], ["Au", "6c", 0, 0, 0.1346], ["Au", "6c", 0, 0, 0.3884], ["Ga", "3b", 0, 0, 0.5]], "relaxed_in": "r²SCAN", "starting_structure": "a calculated one from the Alexandria database"}, "values": {"sites": {"Ca": {"Vzz_1e21_V_per_m2": 0.33, "asymmetry": 0.0, "isotope": "43Ca", "quadrupole_coupling_size_MHz": 0.324, "highest_NQR_line_MHz": 0.069}, "Ag": {"Vzz_1e21_V_per_m2": 0.47, "asymmetry": 0.0}, "Au1": {"Vzz_1e21_V_per_m2": 6.64, "asymmetry": 0.0, "Vzz_axis": "along c (along its bonds to Ag and Ca)", "isotope": "197Au", "quadrupole_coupling_size_MHz": 87.8, "highest_NQR_line_MHz": 43.9}, "Au2": {"Vzz_1e21_V_per_m2": -3.32, "asymmetry": 0.0, "Vzz_axis": "along c (towards a neighbouring Ga)", "isotope": "197Au", "quadrupole_coupling_size_MHz": 43.9, "highest_NQR_line_MHz": 22.0}, "Ga": {"Vzz_1e21_V_per_m2": -5.52, "asymmetry": 0.0, "isotope": "69Ga", "quadrupole_coupling_size_MHz": 22.8, "highest_NQR_line_MHz": 11.4}}}, "ground_state": {"method": "r²SCAN", "program": "dft", "energy_above_hull_meV_per_atom": 118, "magnetic_order": "none"}, "notes_on_the_results": {"notes": ["By Löwdin's projections in the DFT code, Au1's d orbitals hold 9.72 electrons, and dxy + dx²−y² − (dxz + dyz)/2 − dz² is −0.02, with z along the axis of Vzz; Au2's d orbitals hold 9.71 electrons, and dxy + dx²−y² − (dxz + dyz)/2 − dz² is +0.06, with z along the axis of Vzz. These counts move charge from anions to cations, so they compare only between sites with like neighbours, and to about 0.03 electron. A positive imbalance makes Vzz more positive, but uneven p orbitals, which aren't counted, often outweigh it.", "The gradient at Au1 and Au2 is less sure than the known error says. Those of linear gold(I) were 11 to 38% too small, and those of square-planar gold(III) up to 1.9 mm/s off, most of all where the measured one is near zero.", "At Ca, Ag and Ga, a coarser mesh of k-points may change the gradient by up to a quarter, or by 0.04 × 10²¹ V/m² where it is small."]}, "run_times": {"this_property": ["r²SCAN single point with electric field gradients (8 atoms, 2,916 k-points): 66 s on 4 vCPUs (Intel Xeon).", "r²SCAN single point with electric field gradients on a coarser k-mesh as a check (8 atoms, 1,372 k-points): 54 s on 4 vCPUs (Intel Xeon).", "r²SCAN single point (8 atoms, 784 k-points): 51 s on 4 vCPUs (Intel Xeon).", "Together these used 11 vCPU-minutes."]}}